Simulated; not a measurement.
{"formula": "Zr3PtAl3", "space_group": "Cmcm", "property": "optical response and colour of a metal", "method": {"name": "r²SCAN", "program": "dft", "known_error": "In our tests on 21 metals, its reflectance near 633 nm missed the measured one by 4 percentage points in the median, but by 19 to 28 in copper, TiN and AuAl₂, and in an earlier test by 38 in VN."}, "notes": ["The spectrum is that of independent particles, without local fields or spin–orbit coupling. The free electrons' damping isn't calculated, but taken as 0.1 eV. The transitions between bands are smeared by 0.1 eV, and their lifetimes, which would smooth peaks and dips, are left out.", "A reflectance is a flat surface's at normal incidence, and the colour is that of its mirror reflection in daylight. They and ε are means over polarisations. The film is free-standing and has that mean ε, and the sunlight is AM1.5G. The sphere is far smaller than the wavelength, and a value for a range is a mean over photon energy.", "The lowest plasmon is taken as the first energy at which ε₁ rises through zero with an ε₂ under 2, or under 5 if that zero is sharp. The strongest peak of energy loss can lie far higher. Over 8 eV ε₁ often grazes zero, so the plasmon can be many eV wide, and another zero could have counted. Its energy hasn't been tested against measurement."], "structure": {"cell": {"a": 3.544, "b": 10.66, "c": 13.947}, "sites": [["Zr", "4c", 0, 0.0059, 0.25], ["Zr", "8f", 0, 0.3044, 0.5946], ["Pt", "4a", 0, 0, 0], ["Al", "4c", 0, 0.2736, 0.25], ["Al", "8f", 0, 0.4137, 0.1018]], "relaxed_in": "r²SCAN", "starting_structure": "a calculated one from the Alexandria database"}, "values": {"unscreened_plasma_energy_of_free_electrons_eV": 3.71, "least_unscreened_plasma_energy_over_polarisations_eV": 2.07, "polarisation_of_plasmon_and_onset": "along a", "lowest_plasmon_eV": 16.86, "interband_onset_eV": null, "reflectance_percent": {"450 nm": 45, "550 nm": 50, "633 nm": 51, "650 nm": 52}, "permittivity_at_633_nm": {"ε1": -0.21, "ε2": 17}, "interband_ε2": {"0.5 eV": 52, "0.75 eV": 41, "1 eV": 32, "1.25 eV": 25, "1.5 eV": 23, "2 eV": 16, "3 eV": 12, "5 eV": 9.4}, "plasmonic_quality_−ε1/ε2_at_633_nm": 0.01, "colour_CIELAB": {"L*": 76, "a*": 0, "b*": 5, "C*": 5}, "sunlight_absorbed_by_an_opaque_piece_percent": 44, "daylight_through_a_10_nm_film_percent": 29, "width_of_hyperbolic_range_eV": 0.0, "absorption_of_a_small_sphere_in_water_um2_per_um3": {"400 to 700 nm": 17, "700 to 1350 nm": 5.4}, "mean_interband_ε2_from_800_to_2500_nm": 33}, "ground_state": {"method": "r²SCAN", "program": "dft", "energy_above_hull_meV_per_atom": 91, "magnetic_order": "none"}, "notes_on_the_results": {"notes": ["The free electrons' plasma energy is 3.71 eV (5.5 along a, 2.6 along b and 2.1 along c). The plasmon is given for light polarised along a, where the crystal conducts best. That polarisation's ε₁ first rises through zero at 3.22 eV, but with an ε₂ of 8.8 that is too damped to count as a plasmon. The lowest zero that is sharp, or has little loss, is the plasmon at 16.86 eV.", "For light polarised along a, the ε₂ of the transitions between bands is already over 1 at 0.3 eV, the lowest energy that is looked at, so no onset is given. A clear window, in which it stays under 1 just above the plasmon, is looked for only where the plasmon lies under 5 eV.", "At 633 nm, by axis, ε is −6.3 + 17i along a, 2.7 + 13i along b and 3.0 + 20i along c. Depending on the polarisation, it reflects 59% along a, 43% along b and 51% along c, a contrast of 16 points.", "The absorption of a small sphere of it in water has no strong, clear peak between 0.5 and 5 eV, but rises to 51 μm² per μm³ by 5 eV. The sphere's plasmon needs ε₁ near −3.5 and a small ε₂.", "From 0.3 eV, the lowest energy that is looked at, to 3.22 eV, ε₁ is negative for one polarisation and positive for another, and that is the widest of several such stretches. But to count as hyperbolic it has to be larger in size than ε₂ in both, and no such range is 0.05 eV wide. Within that stretch it comes nearest at 1.08 eV, where ε is −30 + 33i along a, −0.57 + 30i along b and 13 + 29i along c."]}, "run_times": {"this_property": ["r²SCAN single point with independent-particle optics (14 atoms, 216 k-points, 108-point k-mesh for the optics, 183 bands, k·p interpolation between the k-points): 2.2 min on 4 vCPUs (AMD EPYC)."]}}